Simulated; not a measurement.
{"formula": "NaAgCl2", "space_group": "R-3m", "property": "band gap", "method": {"name": "HSE06, without phonons or spin–orbit coupling, but for the values that name the coupling", "program": "dft"}, "notes": ["Coordinates of k are in the reciprocal axes of the conventional cell."], "values": {"band_gap_eV": 4.1, "gap_type": "indirect", "valence_top_at": "zone-boundary point k = (0, 0, 1.5)", "conduction_bottom_at": "Γ", "least_direct_gap_eV": 4.22, "least_direct_gap_at": "Γ", "band_gap_with_spin_orbit_eV": 4.06}, "structure": {"cell": {"a": 3.971, "c": 19.087}, "sites": [["Na", "3a", 0, 0, 0], ["Ag", "3b", 0, 0, 0.5], ["Cl", "6c", 0, 0, 0.2494]], "relaxed_in": "r²SCAN", "starting_structure": "a calculated one, made by putting other elements into a structure from the Materials Project or the Crystallography Open Database and relaxing it with the learned potential PET-OMat"}, "ground_state": {"method": "r²SCAN", "program": "dft", "energy_above_hull_meV_per_atom": 8, "band_gap_eV": 3.13, "magnetic_order": "none"}, "notes_on_the_results": {"notes": ["The gap with spin–orbit coupling is HSE06's, less the 0.04 eV that the coupling takes from the gap in r²SCAN on this structure.", "The remaining notes are on the crystal's structure and ground state.", "The crystal's relaxation began in space group C2/m with 4 atoms in the primitive cell, and ended within 0.03 Å of the higher symmetry of space group R-3m."], "on_the_method": {"known_error": "In our tests on ten ionic halides to which it gave 4 to 6 eV, HSE06 was 1.1 to 2.6 eV narrower than the measured band gap."}}, "run_times": {"this_property": ["HSE06 single point with band energies (4 atoms, 64 k-points, bands at 3 k-points): 8 s on 16 vCPUs (Intel Xeon).", "r²SCAN+SOC single point with band energies (4 atoms, 108 k-points, with a search for the band edges over many further k-points): 6 s on 16 vCPUs (Intel Xeon).", "Together these used 3.7 vCPU-minutes.", "Of these, the runs added for a study of the band edges with spin–orbit coupling (methods run: r²SCAN+SOC) used 96 vCPU-seconds.", "A calculation may also rest on runs that weren't added for it."]}}